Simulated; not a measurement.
{"formula": "Tl2CeSb2S6", "space_group": "C2/m", "property": "refractive index and optical absorption", "method": {"name": "r²SCAN+rVV10 by independent particles, moved to HSE06's gap, without excitons, local fields, phonons or spin–orbit coupling", "program": "dft", "known_error": "In our tests on 54 crystals with direct gaps over 1.2 eV, it missed the refractive index measured below the gap by 3% on average, while Abbe numbers were about a quarter too high, and absorption near the edge was often only half the measured."}, "notes": ["The onsets share the error of HSE06's gap. In our three tests on gaps that end in an empty f level, HSE06 without spin–orbit coupling lay 0 to 1.1 eV above the measured optical gap.", "Coordinates of k are in the reciprocal axes of the conventional cell.", "The remaining notes are on the crystal's structure and ground state.", "r²SCAN leaves the 4f electron of trivalent Ce at the Fermi level, which can make an insulator a metal. A partly filled 4f shell has several states in r²SCAN, and a calculation can end in one that is up to 0.1 eV per atom above the lowest.", "Without spin–orbit coupling, a narrow gap in r²SCAN+rVV10 of a compound of Sb, Te, Hg or Tl can be too wide as well as too narrow."], "caution": "Some of these results are doubtful; see the notes after them.", "structure": {"cell": {"a": 6.916, "b": 12.09, "c": 7.708, "beta": 107.96}, "sites": [["Tl", "4g", 0, 0.1671, 0], ["Ce", "2c", 0, 0, 0.5], ["Sb", "4h", 0, 0.3322, 0.5], ["S", "4i", 0.2622, 0, 0.2975], ["S", "8j", 0.2324, 0.167, 0.6994]], "relaxed_in": "r²SCAN+rVV10", "starting_structure": "a calculated one from the Alexandria database"}, "values": {"refractive_index_at_long_wavelengths": 3.06, "electronic_permittivity": 9.35, "refractive_index_at_589_nm": 3.84, "refractive_index_at_589_nm_by_polarisation": {"nearly perpendicular to the ab plane": 3.34, "at 7° from a": 3.93, "along b": 4.23}, "birefringence_at_long_wavelengths": 0.267, "birefringence_at_589_nm": 0.895, "abbe_number": null, "onset_of_direct_absorption_at_1_per_μm_eV": 1.8, "onset_above_band_gap_eV": 0.27, "onset_of_direct_absorption_at_10_per_μm_eV": 2.05, "direct_absorption_at_589_nm_per_μm": 13, "efficiency_of_an_ideal_solar_cell_0.5_μm_thick_by_direct_absorption_percent": 23.3}, "ground_state": {"method": "r²SCAN+rVV10", "program": "dft", "energy_above_hull_meV_per_atom": 68, "magnetic_order": "none"}, "notes_on_the_results": {"notes": ["Every transition is moved up by 0.91 eV, which makes the least direct gap 1.61 eV, as in HSE06. The band gap in HSE06 is 1.54 eV, and without phonons nothing is absorbed between the two.", "The transition across r²SCAN+rVV10's least direct gap, at a point near k = (0, 0.42, 0), is forbidden or nearly so: its Kane energy 2|p|²/m is under 0.01 eV. The first transition at that point whose mean Kane energy is 1 eV or more lies 1.43 eV higher.", "The polarisations' onsets lie close together: their spread, from where one reaches 1 per μm to where all do, is 0.02 eV.", "Up to 9 eV, the mean ε₂, smoothed by 0.1 eV, has peaks of 5.7 at 2.2 eV, 14 at 3.6 eV, 16 at 4.9 eV and 4.0 at 8.7 eV.", "Light of 589 nm lies above the direct gap, so the index there is the real part of a complex one, which we haven't tested and which can change fast with the wavelength. The mean index doesn't rise from 656 nm to 486, where it is 3.70 and 3.15, so it has no Abbe number.", "Sunlight (AM1.5G) offers 27.7 mA/cm² above the band gap of 1.54 eV, of which a film 500 nm thick on a mirror, with no reflection at its front, absorbs 20.5 by direct transitions. With only the radiative loss of a perfect absorber with that gap, a film's efficiency would be 23.3%. That is as uncertain as the absorption near the edge.", "The shift exceeds the gap that it corrects, so the strength of the absorption near the edge is uncertain. If p, d or f levels of Tl and Sb form a band edge, spin–orbit coupling mixes them, which can brighten a weak or forbidden transition, though not one that parity forbids. r²SCAN+rVV10 misplaces the f levels of Ce, so the transitions from or to them are unreliable.", "Spin–orbit coupling, which is left out, narrows the least direct gap by 0.15 eV, and may move the onsets by as much.", "The remaining notes are on the crystal's structure and ground state.", "Its Ce comes out tetravalent, with no moment, which is doubtful in a compound without N, O, F or Cl: in our tests Ce was trivalent in all 30 such compounds that had a gap and a measured structure, though most of their formulas ask for that. So the real crystal, if it exists, may have moments on Ce, and then a narrower gap or none, whatever the method's usual error."]}, "run_times": {"this_property": ["HSE06 single point with band energies (11 atoms, 4×4×4 k-mesh, bands at 4 k-points): 2.9 min on 16 vCPUs (AMD EPYC).", "r²SCAN+rVV10 single point with independent-particle optics (11 atoms, 108 k-points, 119 bands, k·p interpolation between the k-points): 2.2 min on 4 vCPUs (Intel Xeon).", "r²SCAN+rVV10 single point with independent-particle optics (11 atoms, 108 k-points, 1 k-point for the optics, 30 empty bands): 97 s on 4 vCPUs (Intel Xeon).", "Together these used 61 vCPU-minutes."]}}